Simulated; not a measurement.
{"material": "amorphous Ta₅₅Al₃₀Hf₁₅ oxide", "family": "amorphous high-κ oxides", "design": {"base": "Ta", "second": "Hf", "second_percent": 15, "third": "Al", "third_percent": 30, "fourth": null, "fourth_percent": 0, "nitrogen": 0}, "nominal_atomic_percent": {"Al": 9.6, "Hf": 4.8, "O": 68.0, "Ta": 17.6}, "method": "One cell of this glass, which learned potentials quenched from the melt and DFT then relaxed. One cell's values scatter about the glass's. Springs kept the hot anions from pairing. So fast a quench leaves more disorder than a real glass has, and the composition may really crystallise or unmix. VASP then calculated the cells in r²SCAN+rVV10 at one k-point, without spin. A cell counts as relaxed if no force is over 0.15 eV/Å. A learned potential proposes how the ions follow a strain or a field, and directions in which it slides are pinned. That can leave one cell's modulus a fifth too high. The moduli are Voigt's averages, an upper bound. Neighbours are counted within 1.32 times the cation's usual distance to its three nearest anions, and their means are over the cations. The mean bond length averages each kind of bond's median. The formation energy is from the elements' crystals and molecules, whose runs had their own cutoff and k-meshes, with no correction. The electrons' responses are plain r²SCAN's. The spectrum is of independent electrons on a finer mesh, with the empty bands raised by HSE06's shift. Tauc's line is fitted where α is 30,000 to 200,000 per cm, and no gap is given where it ends well below the cells' lowest transitions. The index is at 633 nm, from ε∞ in a finite field, with that spectrum's dispersion.", "check_against_measurements": {"summary": "Against measurements on dense films and bulk glasses of oxides and oxynitrides, this method's mean error, and its root-mean-square error in a change, were: density 1% low and 5% (45 cases); Young's modulus 18% low and 21% (29 cases); index 1% high and 3% (34 cases); dielectric constant κ 3% low and 37% (76 cases); Tauc gap 13% low and 23% (31 cases, and 1 with no value). Over amorphous materials of all sorts, they were 1% high and 2% for 50 bond lengths, and 1% high and 13% for 53 coordination numbers. No formation energy or thermal conductivity was compared.", "properties": {"density": {"bar": "met", "least_change_taken_as_resolved": "12%"}, "Young's modulus": {"bar": "missed, with an error in a change of 21% (23% among films), against a bar of 11% and 64% for predicting no change", "least_change_taken_as_resolved": "26%"}, "refractive index": {"bar": "missed, with an error in a change of 4.1% among films, against a bar of 3.5% and 19% for predicting no change", "least_change_taken_as_resolved": "7%"}, "dielectric constant κ": {"bar": "missed, with an error in a change of 37% (45% among films), against a bar of 15% and 90% for predicting no change", "least_change_taken_as_resolved": "57%"}, "Tauc gap": {"bar": "missed, with an error in a change of 23%, against a bar of 9% and 39% for predicting no change", "least_change_taken_as_resolved": "26%"}, "mean bond length": {"bar": "missed, with an error in a change of 2.7% among films, against a bar of 2% and 22% for predicting no change", "least_change_taken_as_resolved": "4%"}, "mean coordination number": {"bar": "missed, with an error in a change of 13% (15% among films), against a bar of 10% and 69% for predicting no change", "least_change_taken_as_resolved": "17%"}}}, "atoms_in_the_cell": {"Al": 10, "Hf": 4, "O": 68, "Ta": 18}, "density_g_per_cm3": 6.466, "youngs_modulus_gpa": 106.068, "mean_coordination": 5.281, "mean_bond_length_angstrom": 1.933, "formation_energy_ev_per_atom": -3.154, "bulk_modulus_gpa": 85.189, "shear_modulus_gpa": 41.032, "failures": [], "structure_from_the_learned_potential": {"cubic_cell_side_angstrom": 11.165, "positions_angstrom": {"Al": [[6.019, 1.766, 9.304], [7.965, 4.898, 1.958], [0.451, 2.524, 3.285], [0.791, 5.823, 2.9], [6.153, 3.809, 4.055], [8.892, 3.075, 9.44], [1.984, 10.203, 9.589], [0.546, 10.486, 6.358], [8.66, 9.069, 9.258], [3.094, 3.808, 4.203]], "Hf": [[10.667, 0.688, 8.859], [6.203, 0.503, 4.672], [5.593, 8.693, 3.519], [11.042, 10.941, 1.35]], "O": [[10.511, 0.542, 6.727], [10.349, 9.349, 2.502], [2.962, 0.394, 10.219], [6.3, 1.06, 0.928], [3.629, 1.65, 7.804], [3.259, 3.505, 5.906], [3.02, 6.172, 10.251], [3.773, 1.507, 1.939], [10.452, 6.325, 6.21], [3.349, 3.851, 8.825], [1.776, 7.947, 6.483], [4.575, 3.856, 3.231], [5.863, 8.04, 1.686], [5.867, 5.999, 10.639], [0.47, 4.086, 2.414], [10.251, 2.379, 10.399], [6.004, 2.464, 7.721], [7.629, 4.879, 3.702], [8.793, 4.796, 9.499], [5.409, 10.663, 6.54], [4.894, 2.594, 10.41], [10.547, 7.487, 10.932], [8.67, 7.665, 4.534], [4.113, 4.244, 0.729], [9.077, 0.276, 1.085], [3.828, 6.083, 5.966], [0.896, 10.356, 8.129], [5.239, 5.206, 8.114], [7.998, 6.445, 1.064], [7.622, 2.018, 10.029], [9.033, 10.84, 9.548], [9.214, 3.939, 5.683], [6.699, 3.844, 1.429], [3.502, 10.054, 8.161], [9.452, 2.321, 7.967], [6.02, 0.028, 9.444], [7.525, 9.48, 11.068], [1.134, 1.908, 8.694], [5.977, 7.134, 4.71], [11.159, 1.759, 1.759], [5.792, 4.305, 5.73], [1.581, 10.914, 2.597], [1.765, 2.976, 11.123], [2.116, 2.346, 3.786], [0.085, 5.099, 10.75], [10.535, 1.976, 4.497], [6.348, 2.121, 3.482], [1.401, 6.542, 1.394], [2.142, 5.329, 4.04], [4.206, 1.131, 5.056], [0.787, 6.639, 8.773], [10.002, 8.572, 8.232], [4.535, 10.509, 3.369], [1.938, 8.689, 10.458], [0.427, 10.922, 10.609], [8.192, 7.405, 9.929], [2.077, 10.932, 5.588], [5.263, 7.935, 7.319], [7.825, 1.253, 5.643], [1.015, 7.508, 3.833], [6.962, 10.014, 4.008], [10.85, 9.161, 5.553], [3.67, 8.227, 4.129], [7.358, 9.278, 8.113], [5.316, 8.533, 9.995], [10.235, 6.14, 3.475], [9.381, 4.405, 1.024], [7.665, 6.111, 6.501]], "Ta": [[0.02, 3.443, 0.539], [5.731, 6.397, 6.416], [1.287, 6.986, 10.754], [3.074, 0.556, 3.356], [3.61, 0.153, 6.706], [10.37, 8.214, 3.954], [8.882, 5.767, 5.134], [9.416, 2.066, 6.007], [2.659, 2.126, 9.661], [5.225, 2.714, 1.397], [6.578, 7.697, 11.159], [4.582, 3.599, 7.198], [0.086, 7.547, 7.368], [9.346, 6.012, 10.826], [4.362, 4.956, 10.192], [2.586, 7.083, 5.0], [5.583, 9.545, 8.397], [7.664, 0.229, 11.093]]}}, "structure_relaxed_by_dft": {"cubic_cell_side_angstrom": 11.102, "positions_angstrom": {"Al": [[5.976, 1.762, 9.256], [7.929, 4.931, 1.948], [0.422, 2.48, 3.257], [0.797, 5.792, 2.9], [6.145, 3.773, 4.04], [8.826, 3.108, 9.381], [2.011, 10.164, 9.522], [0.538, 10.419, 6.317], [8.649, 9.006, 9.002], [3.062, 3.753, 4.169]], "Hf": [[10.574, 0.677, 8.832], [6.164, 0.441, 4.612], [5.574, 8.581, 3.516], [10.97, 10.861, 1.321]], "O": [[10.405, 0.484, 6.714], [10.263, 9.284, 2.461], [2.931, 0.453, 10.138], [6.237, 1.14, 0.917], [3.526, 1.646, 7.734], [3.185, 3.445, 5.86], [3.038, 6.114, 10.193], [3.751, 1.491, 1.928], [10.48, 6.228, 6.117], [3.292, 3.888, 8.724], [1.855, 7.914, 6.49], [4.555, 3.833, 3.24], [5.649, 7.792, 1.729], [5.898, 5.958, 10.553], [0.439, 4.061, 2.429], [10.167, 2.39, 10.341], [5.903, 2.384, 7.641], [7.608, 4.848, 3.692], [8.78, 4.845, 9.419], [5.363, 10.594, 6.463], [4.836, 2.646, 10.314], [10.536, 7.522, 10.859], [8.622, 7.619, 4.543], [4.095, 4.264, 0.765], [9.045, 0.34, 1.104], [3.828, 5.961, 5.979], [0.945, 10.353, 8.064], [5.282, 5.136, 8.093], [7.977, 6.488, 1.079], [7.559, 2.057, 9.963], [8.927, 10.695, 9.552], [9.186, 3.891, 5.648], [6.665, 3.871, 1.459], [3.511, 10.002, 8.12], [9.363, 2.295, 7.928], [6.003, 0.019, 9.405], [7.229, 9.515, 0.302], [1.04, 1.952, 8.637], [5.969, 7.015, 4.692], [0.02, 1.75, 1.708], [5.788, 4.248, 5.705], [1.553, 10.829, 2.556], [1.753, 3.032, 11.051], [2.085, 2.307, 3.748], [0.095, 5.122, 10.693], [10.453, 1.879, 4.447], [6.311, 2.096, 3.464], [1.424, 6.515, 1.41], [2.146, 5.273, 4.01], [4.174, 1.139, 5.015], [0.802, 6.568, 8.72], [10.023, 8.544, 8.084], [4.527, 10.424, 3.379], [1.993, 8.65, 10.39], [0.419, 10.851, 10.521], [8.156, 7.538, 9.927], [2.036, 10.881, 5.492], [5.217, 7.875, 7.274], [7.747, 1.223, 5.613], [1.022, 7.443, 3.847], [6.967, 9.908, 3.939], [10.83, 9.079, 5.527], [3.678, 8.179, 4.189], [7.325, 9.253, 7.929], [5.319, 8.49, 9.914], [10.16, 6.103, 3.431], [9.328, 4.438, 0.997], [7.681, 6.076, 6.53]], "Ta": [[11.102, 3.448, 0.546], [5.743, 6.323, 6.429], [1.331, 6.941, 10.701], [3.042, 0.525, 3.336], [3.555, 0.153, 6.631], [10.311, 8.161, 3.92], [8.841, 5.712, 5.107], [9.346, 2.01, 5.976], [2.596, 2.177, 9.566], [5.178, 2.746, 1.424], [6.514, 7.691, 0.069], [4.523, 3.566, 7.133], [0.156, 7.457, 7.282], [9.32, 6.059, 10.756], [4.403, 4.907, 10.126], [2.607, 6.992, 5.004], [5.548, 9.503, 8.325], [7.592, 0.227, 11.083]]}}, "run_times": ["melt and quench on the learned potential PET-MAD-S 1.6 (with VASP's single points, to correct its pressure), 6 runs (97 to 103 atoms): 3,412 to 7,111 s each on 4 vCPUs (AMD EPYC, Intel Xeon).", "r²SCAN+rVV10 relaxation in VASP, 6 runs (97 to 103 atoms): 498 to 3,508 s each on 16 vCPUs (AMD EPYC).", "r²SCAN response to a field in VASP, 4 runs (103 atoms): 1,654 to 2,386 s each on 16 vCPUs (AMD EPYC).", "r²SCAN+rVV10 force constants in VASP, 4 runs (103 atoms): 452 to 761 s each on 16 vCPUs (AMD EPYC, Intel Xeon).", "r²SCAN+rVV10 elastic constants in VASP, 6 runs (97 to 103 atoms): 921 to 2,188 s each on 16 vCPUs (AMD EPYC, Intel Xeon).", "HSE06 levels in VASP, 4 runs (103 atoms): 149 to 255 s each on 16 vCPUs (AMD EPYC, Intel Xeon).", "r²SCAN optical spectrum in VASP, 4 runs (103 atoms): 643 to 1,069 s each on 16 vCPUs (AMD EPYC)."]}